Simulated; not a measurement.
{"what": "The passage of one W atom through monolayer 1H-MoSe₂ with a vacancy of one Mo and three of its Se neighbours (cut from the upper face).", "series": ["Metals through monolayer 1H-MoSe₂ with a vacancy of one Mo and three of its Se neighbours (cut from the upper face) (the metal changes)", "W through openings in monolayer 1H-MoSe₂ (the opening changes)"], "method": "Plane-wave PAW DFT in our DFT code, with a smooth cutoff about 450 eV, Gaussian smearing of 0.01 eV, a dipole correction and a search for lower electronic states at each minimum and top. Structures, and every value that names no other method, are from r²SCAN+rVV10 on Γ alone, at its own lattice constant. The values of HSE06+rVV10, rev-vdW-DF2, RPBE are single points at those structures, and not their own minima or saddles. HSE06's rVV10 has our DFT code's own fitted damping. RPBE has no dispersion. Each value under energies includes the change that r²SCAN+rVV10 gave on a Γ-centred 3×3 k-mesh. The periodic cell is neutral, with one guest, and the sheet free-standing, with no substrate, metal film or field. Energies are static, with no zero-point or thermal terms, and with collinear spin and no spin–orbit coupling.", "search": "The learned potential PET-MAD-S 1.6 proposed the structures: it dropped the atom on up to ten spots of each face (or of one, where they're alike) and put it at 16 random places in the sheet, all within 2.5 Å of the defect's middle, and relaxed 1 way through, of which 1 had its minima relaxed in DFT. The minima and tops given here were then relaxed in r²SCAN+rVV10, with every atom free and the cell fixed, the tops by a climbing elastic band. The atom was also dropped into the widest channel, and straight over the potential's best landing, in r²SCAN+rVV10 itself. The path is the lowest over all those hops, which may be joined through copies by symmetry. Hops that looked far lower than the highest weren't climbed. No path was tried on which the atom stays behind in place of one of the sheet's, so a lower route may exist. Bands were split at their relaxed dips, which then count as stops. The landings and the path were chosen on the coarser k-mesh. In choosing the deepest minimum, two more within 0.15 eV of the lowest were also compared on the finer one.", "lab_check": "The barriers are unchecked, as we found no measured one for a metal's passage through a known opening. Against related measurements, mostly on supported sheets or bulk crystals, r²SCAN+rVV10 missed two of our marks. Taking a top under the free atom's energy plus 0.3 eV as passable, it gave 4 of 5 reported outcomes (3 of them inferred with DFT's help), but not the only one that was blocked, Au at bilayer silica. For K on graphene it gave a binding 46% (0.46 eV) stronger, and a height just over 7% lower, than those on graphite, against marks of 25% and 7%. It met our marks on 6 bond lengths in graphene's holes (1.2% off on average; 4 are EXAFS fits of N-doped carbon powders) and on adatoms' sites and magnetism (5 of 6 right, but not Co's site).", "known_errors": "The search can miss a lower path or minimum. A second one, with other random starts and twice the effort, moved 5 of 58 random cases' barriers by over 0.1 eV: one down by 0.4 eV (53%), and four up by 8 to 14%. Another learned potential led DFT to a barrier over 0.1 eV lower in 2 of 27 (by 4 to 5%), and to such a deeper minimum in 1 of 28 (by 7% of its binding). Cells about twice as large moved 10 barriers by 0.05 eV on average (1.5% of their mean, but 45% of the smallest), and their binding energies by up to 7%, though the cases that depend most on the k-mesh weren't among them. In 4 cases VASP, on the same structures, differed by up to 0.02 eV in the barrier (at most 8%) and up to 0.13 eV in the binding energy (29% of that one).", "definitions": "A minimum counts if the guest has pulled none of the sheet's atoms from its place and lies within 3.3 Å of the defect's axis, or else only where no other was found. A landing is the lowest such one that an atom dropped from that side relaxed into, which can lie within the sheet, or at which the proposed paths stopped at over 2.2 Å from the middle on that side, if the way from there has the same top. A barrier is the path's top over that landing, so it leaves out the energy to get away again afterwards. The binding energy is the free atom's and the empty sheet's, less that of the deepest minimum that counts, which needn't lie on the path. A height is over the sheet's middle plane, as that lies about the atom. The solid metal is bcc W.", "empty_sheet": {"cell": "Mo26Se51", "unstrained_lattice_constant_A": 3.304, "faces_are_alike": false, "widest_straight_channel_radius_to_the_nuclei_A": 1.8, "cell_moment_muB": {"r²SCAN+rVV10": 0.0, "HSE06+rVV10": 0.0, "rev-vdW-DF2": 0.0, "RPBE": 0.0}, "highest_filled_and_lowest_empty_level_from_the_upper_vacuum_eV": {"r²SCAN+rVV10": [-5.38, -4.5], "HSE06+rVV10": [-5.7, -4.41]}, "about": "This is the lowest form that was found from starts near the plain cut. One whose atoms have hopped to other sites could be lower.", "largest_move_as_the_opening_relaxed_A": 2.61, "rebuilt": "Its lowest form that was found, which is used here, has moved one Se from a height of -1.7 to 0.9 Å."}, "free_atom_moment_muB": {"r²SCAN+rVV10": 6.0, "HSE06+rVV10": 6.0, "rev-vdW-DF2": 6.0, "RPBE": 6.0}, "outcome": "The lowest drop from below turned the rebuilt opening over, by moving one of its atoms across the sheet. The guest can pass without that, so the lower landing is taken instead as a minimum on the path, at about the same height, which has about the same energy in r²SCAN+rVV10 on the coarser k-mesh. A negative barrier means that those single points put the top's structure under the landing's, so that they show no barrier at that structure. In r²SCAN+rVV10 the opening holds the atom 6.7 eV more tightly than the perfect sheet does, so getting away costs more than passing.", "energies": {"barrier_from_above_eV": {"HSE06+rVV10": 0.53, "rev-vdW-DF2": 0.11, "RPBE": -0.07}, "barrier_from_below_eV": {"HSE06+rVV10": 0.42}, "binding_energy_eV": {"r²SCAN+rVV10": 8.28, "HSE06+rVV10": 8.21, "rev-vdW-DF2": 8.84, "RPBE": 7.88}, "top_over_the_free_atom_eV": {"r²SCAN+rVV10": -7.9, "HSE06+rVV10": -7.79, "rev-vdW-DF2": -8.45, "RPBE": -7.58}, "deepest_minimum_over_the_solid_metal_eV": {"r²SCAN+rVV10": 0.08}, "deepest_minimum_over_an_adatom_on_the_perfect_sheet_eV": {"r²SCAN+rVV10": -6.7, "HSE06+rVV10": -6.65, "rev-vdW-DF2": -7.1, "RPBE": -6.9}, "top_over_an_adatom_on_the_perfect_sheet_eV": {"r²SCAN+rVV10": -6.31, "HSE06+rVV10": -6.23, "rev-vdW-DF2": -6.71, "RPBE": -6.6}}, "landing_from_above": {"height_A": 0.16, "nearest_neighbours_A": {"Se": [2.48, 2.48, 2.5, 2.55], "Mo": [2.64, 2.64]}, "guest_hirshfeld_moment_muB": 0.0, "guest_bader_charge_e": 0.88, "largest_move_of_a_sheet_atom_A": 0.61, "cell_moment_muB": {"r²SCAN+rVV10": 0.0, "HSE06+rVV10": 0.0, "rev-vdW-DF2": 0.0, "RPBE": 0.0}, "highest_filled_and_lowest_empty_level_from_the_upper_vacuum_eV": {"r²SCAN+rVV10": [-5.39, -4.8], "HSE06+rVV10": [-5.7, -4.62]}}, "landing_from_below": {"height_A": -0.17, "nearest_neighbours_A": {"Se": [2.45, 2.45, 2.45], "Mo": [3.0, 3.0, 3.19, 3.19, 3.21, 3.21]}, "guest_hirshfeld_moment_muB": 0.0, "guest_bader_charge_e": 0.7, "largest_move_of_a_sheet_atom_A": 0.77, "cell_moment_muB": {"r²SCAN+rVV10": 0.0, "HSE06+rVV10": 0.0, "rev-vdW-DF2": 0.0, "RPBE": 0.0}, "highest_filled_and_lowest_empty_level_from_the_upper_vacuum_eV": {"r²SCAN+rVV10": [-5.59, -4.74], "HSE06+rVV10": [-5.83, -4.61]}}, "top_of_the_path": {"nearest_neighbours_A": {"Se": [2.46, 2.47, 2.47, 2.49], "Mo": [2.96, 3.08, 3.17, 3.21, 3.27]}, "guest_hirshfeld_moment_muB": 0.1, "guest_bader_charge_e": 0.91, "sheet_bonds_opened": ["Mo–Se from 2.61 to 4.16 Å"], "largest_move_of_a_sheet_atom_A": 1.71, "cell_moment_muB": {"r²SCAN+rVV10": 0.0, "HSE06+rVV10": 0.0, "rev-vdW-DF2": 0.0, "RPBE": 0.0}, "highest_filled_and_lowest_empty_level_from_the_upper_vacuum_eV": {"r²SCAN+rVV10": [-5.31, -5.01], "HSE06+rVV10": [-5.57, -4.89]}, "energy_of_bending_the_sheet_alone_eV": 2.49}, "path": {"about": "From above to below, in r²SCAN+rVV10, without the finer mesh. Energies count from the landing from above, and the images' include the smearing's entropy.", "steps": [{"minimum_eV": 0.0, "height_A": 0.16, "nearest_neighbours_A": {"Se": [2.48, 2.48, 2.5, 2.55], "Mo": [2.64, 2.64]}}, {"hop": "climbed", "top_eV": 0.24, "images_height_A": [0.16, -0.05, -0.02, -0.02, -0.07], "images_eV": [0.0, 0.24, 0.02, 0.01, -0.02], "images_cell_moment_muB": [0.0, 0.0, 0.0, 0.0, 0.0]}, {"minimum_eV": -0.02, "height_A": -0.07, "nearest_neighbours_A": {"Se": [2.41, 2.48, 2.48, 2.51], "Mo": [2.96, 3.0, 3.15, 3.28, 3.29]}}, {"hop": "climbed", "top_eV": 0.28, "images_height_A": [-0.07, -0.03, -0.12, -0.02, -0.17], "images_eV": [-0.02, 0.0, 0.3, 0.12, -0.08], "images_cell_moment_muB": [0, 0, 0, 0, 0]}, {"minimum_eV": -0.08, "height_A": -0.17, "nearest_neighbours_A": {"Se": [2.45, 2.45, 2.45], "Mo": [3.0, 3.0, 3.19, 3.19, 3.21, 3.21]}}], "crosses_this_far_from_the_axis_A": 0.1, "higher_paths_tops_eV": [2.08]}, "structures": {"about": "Cartesian positions in Å, from r²SCAN+rVV10, of the guest and of 24 of the sheet's atoms about its way.", "cell": [[14.866, 8.583, 0.0], [-14.866, 8.583, 0.0], [0.0, 0.0, 17.0]], "empty": ["Mo 3.38 0.04 -0.09", "Se 4.93 -0.96 1.61", "Se 4.98 -0.91 -1.74", "Se -3.30 1.85 1.64", "Se -3.29 1.95 -1.73", "Se 1.49 -0.78 -1.33", "Mo -1.69 2.83 -0.02", "Se 0.00 1.38 0.90", "Se -1.67 4.69 1.64", "Mo 1.69 2.83 -0.02", "Se 3.30 1.85 1.64", "Se 3.29 1.95 -1.73", "Se 1.67 4.68 1.64", "Se 1.63 4.73 -1.67", "Mo -1.67 -2.89 -0.21", "Se 0.00 -3.60 1.54", "Se 0.00 -3.84 -1.81", "Mo 1.67 -2.88 -0.21", "Se 3.24 -3.75 1.56", "Se 3.32 -3.85 -1.78", "Se -3.24 -3.75 1.56", "Se -4.93 -0.96 1.61", "Mo -3.38 0.04 -0.09", "Se -1.49 -0.77 -1.32"], "landing_from_above": ["W 0.00 -0.92 0.06", "Mo 3.27 -0.03 -0.13", "Se 4.87 -0.98 1.58", "Se 4.96 -0.92 -1.74", "Se -3.30 1.78 1.64", "Se -3.26 1.92 -1.71", "Se 1.62 -0.86 -1.81", "Mo -1.70 2.79 0.02", "Se 0.00 1.37 1.08", "Se -1.67 4.66 1.69", "Mo 1.70 2.79 0.02", "Se 3.30 1.78 1.64", "Se 3.26 1.92 -1.71", "Se 1.67 4.66 1.69", "Se 1.62 4.71 -1.63", "Mo -1.84 -2.79 -0.22", "Se 0.00 -2.99 1.54", "Se 0.00 -3.78 -1.74", "Mo 1.84 -2.79 -0.22", "Se 3.29 -3.73 1.57", "Se 3.39 -3.86 -1.85", "Se -3.29 -3.73 1.57", "Se -4.87 -0.98 1.58", "Mo -3.27 -0.03 -0.13", "Se -1.62 -0.86 -1.81"], "landing_from_below": ["W 0.00 -0.12 -0.19", "Mo 3.19 -0.05 -0.12", "Se 4.84 -0.95 1.57", "Se 4.92 -0.91 -1.74", "Se -3.25 1.80 1.61", "Se -3.23 1.90 -1.68", "Se 1.60 -0.80 -1.92", "Mo -1.55 2.68 0.01", "Se 0.00 1.50 1.65", "Se -1.64 4.62 1.66", "Mo 1.55 2.68 0.01", "Se 3.25 1.80 1.61", "Se 3.23 1.90 -1.68", "Se 1.64 4.62 1.66", "Se 1.59 4.63 -1.62", "Mo -1.60 -2.66 -0.20", "Se 0.00 -3.46 1.54", "Se 0.00 -3.76 -1.79", "Mo 1.60 -2.66 -0.20", "Se 3.19 -3.67 1.53", "Se 3.26 -3.78 -1.76", "Se -3.19 -3.67 1.53", "Se -4.84 -0.95 1.57", "Mo -3.19 -0.05 -0.12", "Se -1.60 -0.80 -1.92"], "top_of_the_path": ["W 0.12 -0.13 -0.11", "Mo 3.20 -0.04 -0.10", "Se 4.83 -0.98 1.58", "Se 4.92 -0.94 -1.71", "Se -3.26 1.82 1.65", "Se -3.24 1.88 -1.66", "Se 1.63 -0.84 -1.91", "Mo -1.55 2.68 0.04", "Se 0.02 1.59 1.69", "Se -1.64 4.62 1.66", "Mo 1.55 2.70 0.02", "Se 3.25 1.81 1.61", "Se 3.24 1.89 -1.68", "Se 1.64 4.63 1.66", "Se 1.59 4.62 -1.63", "Mo -1.55 -2.86 -0.27", "Se 0.04 -1.89 1.60", "Se 0.03 -3.82 -1.88", "Mo 1.56 -2.71 -0.27", "Se 3.10 -3.71 1.49", "Se 3.30 -3.82 -1.79", "Se -3.08 -3.74 1.51", "Se -4.87 -0.99 1.64", "Mo -3.27 -0.03 -0.05", "Se -1.59 -0.83 -1.74"]}, "run_times": ["relaxation with r²SCAN+rVV10 in our DFT code (3 atoms): 7 s on 8 vCPUs (AMD EPYC).", "starting structures, relaxed by the learned potential PET-MAD-S 1.6 (77 atoms): 65 s on 4 vCPUs (AMD EPYC).", "r²SCAN+rVV10 relaxations in our DFT code, with searches for lower electronic states, 33 runs (77 to 78 atoms): 201 to 3,232 s each on 16 vCPUs (AMD EPYC, Intel Xeon).", "a search for resting places and paths, by the learned potential PET-MAD-S 1.6 (78 atoms): 260 s on 8 vCPUs (Intel Xeon).", "r²SCAN+rVV10 climbing elastic band in our DFT code, with a search for lower electronic states at its top, 5 runs (78 atoms): 1,136 to 6,879 s each on 16 vCPUs (AMD EPYC).", "single points in our DFT code, with searches for lower electronic states, by r²SCAN+rVV10, rev-vdW-DF2, RPBE, 7 runs (1 to 78 atoms): 36 to 2,342 s each on 16 vCPUs (AMD EPYC, Intel Xeon).", "HSE06+rVV10 single point in our DFT code, started from r²SCAN+rVV10's, with searches for lower electronic states, 3 runs (1 to 78 atoms): 16 to 182 s each on one H200.", "HSE06+rVV10 single point in our DFT code, started from r²SCAN+rVV10's, with searches for lower electronic states, 2 runs (78 atoms): 65 to 110 s each on one H100.", "single points in our DFT code, with searches for lower electronic states, by r²SCAN+rVV10 (77 atoms): 702 s on 16 vCPUs (AMD EPYC).", "r²SCAN+rVV10 relaxation of the solid metal in our DFT code (1 atoms): 9 s on 8 vCPUs (AMD EPYC)."]}